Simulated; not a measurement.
{"formula": "CaTe2O5", "space_group": "Pbcn", "property": "band gap under pressure", "method": {"name": "r²SCAN, from cells of slightly less and more volume with the shape and atoms relaxed, at 0 K", "program": "dft", "known_error": "In our tests of r²SCAN on nine mostly stiff crystals without moments, the gap's dE/d ln V was on average 1.0 eV from the measured one and its dE/dP 7 meV per GPa, though a soft crystal's error per GPa can be many times that."}, "notes": ["The slopes leave out spin–orbit coupling, which can change them.", "The remaining notes are on the crystal's structure and ground state.", "The gap in r²SCAN is typically 20 to 30% too narrow, by our tests."], "caution": "Some of these results are doubtful; see the notes after them.", "values": {"gap_slope_with_pressure_meV_per_GPa": -20.0, "gap_slope_with_log_volume_eV": 0.9, "least_direct_gap_slope_with_log_volume_eV": 0.9, "hydrostatic_bulk_modulus_GPa": 44.8}, "structure": {"cell": {"a": 7.443, "b": 11.475, "c": 6.545}, "sites": [["Ca", "4c", 0, 0.057, 0.25], ["Te", "8d", 0.1276, 0.3415, 0.0295], ["O", "4c", 0, 0.4262, 0.25], ["O", "8d", 0.1654, 0.0699, 0.5503], ["O", "8d", 0.1962, 0.2145, 0.1856]], "relaxed_in": "r²SCAN", "starting_structure": "a calculated one from the Alexandria database"}, "ground_state": {"method": "r²SCAN", "program": "dft", "energy_above_hull_meV_per_atom": 28, "band_gap_eV": 3.19, "band_gap_with_spin_orbit_eV": 3.16, "magnetic_order": "none"}, "notes_on_the_results": {"notes": ["With 2% less and more volume (steps of 0.02 in ln V), and the shape and atoms relaxed, the pressure changes by +0.94 and −0.86 GPa, which is a bulk modulus of 44.8 GPa. Each 1% of volume changes a by 0.24%, b by 0.34% and c by 0.42%.", "The r²SCAN gap changes by −19 meV when squeezed and by +17 meV when stretched, so dE/d ln V is 0.90 eV and dE/dP is −20.0 meV per GPa.", "The gap stays direct, so the least direct gap has nearly the same slope.", "A slope of under 1 eV in the volume is within the method's error, so even its sign is unsure.", "The remaining notes are on the crystal's structure and ground state.", "The crystal lies 28 meV per atom above another structure of this formula, a measured one (COD 2016767) in space group P2_1/c."]}, "run_times": {"this_property": ["r²SCAN relaxation in a fixed cell, 8 runs (32 atoms, 90 k-points): from 23 s (1 step) to 75 s (6 steps) on 16 vCPUs, summing to 6.5 min.", "r²SCAN single point with band energies, 3 runs (32 atoms, 18 k-points, bands at 33 k-points): 12 to 23 s each on 16 vCPUs, summing to 54 s.", "Together these used 2.0 vCPU-hours."]}}